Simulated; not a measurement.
{"formula": "ScAg2", "space_group": "I4/mmm", "property": "relaxed structure and ground state", "method": {"name": "PBE+D3", "program": "dft", "in_general": "The crystal is relaxed with density functional theory in a plane-wave PAW code, using PBE+D3, with spin. That is PBE, a GGA functional, with the D3(BJ) correction for dispersion forces. DFT starts from a learned potential's guess (PET-MAD or PET-OMat) where that lies near the starting structure, and from the starting structure too where the guess goes far. A few collinear magnetic orders are tried wherever a moment survives, and the relaxation keeps the starting symmetry unless such an order lowers it. All this is at 0 K, for perfectly ordered crystals, without zero-point energy, spin–orbit coupling or a Hubbard U."}, "values": {"volume_Å3_per_atom": 18.1, "density_g_per_cm3": 7.97, "formation_energy_eV_per_atom": -0.331, "band_gap_eV": 0.0, "magnetic_order": "none"}, "structure": {"cell": {"a": 3.505, "c": 8.838}, "sites": [["Sc", "2a", 0, 0, 0], ["Ag", "4e", 0, 0, 0.3336]], "relaxed_in": "PBE+D3", "starting_structure": "a calculated one from the Materials Project", "before_relaxation": {"space_group": "I4/mmm", "cell": {"a": 3.538, "c": 8.926}, "sites": [["Sc", "2a", 0, 0, 0], ["Ag", "4e", 0, 0, 0.3334]]}}, "notes_on_the_results": {"notes": ["Relaxed ScAg₂: space group I4/mmm, 3 atoms in the primitive cell, 18.10 Å³ per atom, 7.97 g/cm³", "Neighbours: Sc has 10 Ag (8 at 2.88 and 2 at 2.95 Å) and 4 Sc at 3.51 Å. Ag has 5 Sc (4 at 2.88 and 1 at 2.95 Å) and 5 Ag (4 at 2.89 and 1 at 2.94 Å).", "Formation energy: −0.331 eV per atom, from hcp Sc (space group P6_3/mmc) and fcc Ag (space group Fm-3m).", "Magnetism: no moments. No lower state came from starting with parallel spins.", "Band gap (PBE+D3): none, so it is a metal. The density of states at the Fermi level, averaged over about 0.1 eV, is 0.39 per eV per atom."]}, "run_times": {"this_calculation": ["PBE+D3 single point, 4 runs (3 atoms): from 4 s to 12 s (both of those: 576 k-points, spin-polarised, light settings) on 4 vCPUs (Intel Xeon), summing to 26 s.", "PBE+D3 relaxation, 2 runs (3 atoms, 6 steps): 8 s (864 k-points) and 18 s (4,000 k-points) on 4 vCPUs (Intel Xeon).", "PBE+D3 single point with band energies (3 atoms, 864 k-points, bands at 348 k-points): 14 s on 4 vCPUs (Intel Xeon).", "s-dftd3, D3 dispersion energies at several volumes (3 atoms): 2 s on 4 vCPUs (AMD EPYC).", "Together these used 4.5 vCPU-minutes."]}}